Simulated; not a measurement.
{"formula": "Cs2Rb3KI6", "space_group": "C2/m", "property": "relaxed structure and formation energy", "method": {"name": "r²SCAN+rVV10", "program": "our DFT code"}, "notes": ["A learned potential took the relaxation's first steps, and DFT finished it. No distortion of lower symmetry was looked for, except any that an order of spins or orbitals brings, so the crystal may be unstable against one.", "The values with spin–orbit coupling rest on a further run, with no atom moved. All the others leave it out. In our tests on six compounds, our DFT code and VASP differed by 0.01 eV per atom on average in the coupling's effect on the formation energy.", "The hull is built from a list of measured and predicted phases of these elements, in the same method. Most of those were relaxed by a learned potential and then loosely by DFT, which in a few left the potential's cell as it was.", "A label such as Rb1 counts that element's sites, in the structure's order.", "The formation energy is relative to bcc Cs, bcc Rb, bcc K and solid I₂.", "Our list of phases has no other structure of this formula, so none was compared.", "The gap of a halide in r²SCAN+rVV10 is typically 25 to 35% too narrow, by our tests.", "With spin–orbit coupling a gap in r²SCAN+rVV10 is usually too narrow, so it needn't be nearer the real one than the gap without."], "values": {"formation_energy_eV_per_atom": -1.716, "energy_above_hull_meV_per_atom": 22, "cohesive_energy_eV_per_atom": 2.86, "band_gap_eV": 4.41, "gap_is_direct": true, "least_direct_gap_eV": 4.41, "density_g_per_cm3": 3.63, "volume_Å3_per_atom": 50.4, "magnetic_order": "none", "formation_energy_with_spin_orbit_eV_per_atom": -1.703, "band_gap_with_spin_orbit_eV": 4.1, "least_direct_gap_with_spin_orbit_eV": 4.1, "dimensions_of_bonding": 3, "is_polar": false, "nearest_neighbours_Å": {"K–I": 3.61, "Rb–I": 3.61, "Cs–I": 3.76}, "neighbours": {"Cs": "6 I at 3.76 to 3.80 Å [CsI₆ octahedron]", "Rb1": "6 I (2 at 3.63 and 4 at 3.76 Å) [RbI₆ octahedron, angles 87 to 93°]", "Rb2": "6 I at 3.61 to 3.73 Å [RbI₆ octahedron]", "K": "6 I (2 at 3.61 and 4 at 3.63 Å) [KI₆ octahedron]", "I1": "3 Rb at 3.63 Å and 3 Cs (2 at 3.79 and 1 at 3.80 Å)", "I2": "1 K at 3.61 Å, 3 Rb (2 at 3.61 and 1 at 3.73 Å) and 2 Cs at 3.77 Å", "I3": "2 K at 3.63 Å, 3 Rb (1 at 3.64 and 2 at 3.76 Å) and 1 Cs at 3.76 Å"}, "lowest_mixture_of_other_formulas": [{"formula": "RbI", "space_group": "Fm-3m", "share_of_atoms": 0.5, "formation_energy_eV_per_atom": -1.71, "structure_is_from": "the Materials Project"}, {"formula": "CsI", "space_group": "Pm-3m", "share_of_atoms": 0.333, "formation_energy_eV_per_atom": -1.802, "structure_is_from": "the Materials Project"}, {"formula": "KI", "space_group": "Fm-3m", "share_of_atoms": 0.167, "formation_energy_eV_per_atom": -1.693, "structure_is_from": "the Materials Project"}], "energy_above_that_mixture_meV_per_atom": 22}, "structure": {"cell": {"a": 22.754, "b": 5.212, "c": 10.479, "beta": 103.27}, "sites": [["Cs", "4i", 0.3349, 0, 0.1672], ["Rb", "2a", 0, 0, 0], ["Rb", "4i", 0.3311, 0, 0.6627], ["K", "2c", 0, 0, 0.5], ["I", "4i", 0.1636, 0, 0.0942], ["I", "4i", 0.1628, 0, 0.5724], ["I", "4i", 0.4954, 0, 0.7392]], "relaxed_in": "r²SCAN+rVV10", "before_relaxation": {"source": "a calculated one from the Alexandria database", "space_group": "C2/m", "cell": {"a": 23.279, "b": 5.339, "c": 10.705, "beta": 103.37}, "sites": [["Cs", "4i", 0.3344, 0, 0.1688], ["Rb", "2a", 0, 0, 0], ["Rb", "4i", 0.3323, 0, 0.6647], ["K", "2c", 0, 0, 0.5], ["I", "4i", 0.1635, 0, 0.0914], ["I", "4i", 0.1629, 0, 0.5717], ["I", "4i", 0.4964, 0, 0.7396]]}}, "notes_on_the_results": {"notes": ["No moments survive from a start with parallel spins.", "The band gap is direct, at Γ."], "on_the_method": {"known_error": "On compounds with a large volume per atom in our tests, it missed measured formation enthalpies by 0.06 eV per atom and volumes by 1.7% on average. Its competing phases and elements may have used any of our builds. Put on one zero, their energies agreed within 0.13 meV per atom in nine of ten, but about one magnetic run in fifty ended in another state."}}, "run_times": {"relaxation_and_ground_state": ["The learned potential PET-MAD, first guess at the structure, which DFT may not use (12 atoms): 13 s on 4 vCPUs (AMD EPYC).", "Our DFT code, r²SCAN+rVV10 single point (12 atoms, 25 k-points, spin-polarised): 9 s on 16 vCPUs (Intel Xeon).", "Our DFT code, r²SCAN+rVV10 single point (12 atoms, 15 k-points): 13 s on 4 vCPUs (Intel Xeon).", "Our DFT code, r²SCAN+rVV10 relaxation, 2 runs (12 atoms): 7 s (80 k-points, 2 steps) and 16 s (25 k-points, 6 steps) on 16 vCPUs.", "Our DFT code, r²SCAN+rVV10 single point with band energies (12 atoms, 25 k-points, bands at 49 k-points): 16 s on 16 vCPUs (Intel Xeon).", "Our DFT code, r²SCAN+rVV10 single point with band energies (12 atoms, 25 k-points, bands at 5 k-points): 27 s on 4 vCPUs (Intel Xeon).", "Our DFT code, r²SCAN+rVV10+SOC single point with band energies, 2 runs (12 atoms, 15 k-points): 10 s (with a search for the band edges over many further k-points) and 22 s (bands at 8 k-points) on 16 vCPUs.", "Together these used 25 vCPU-minutes."]}}